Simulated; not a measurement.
{"formula": "Ba2YNbO6", "space_group": "I4/m", "property": "Seebeck coefficient against doping and temperature", "of": {"carriers": "electrons"}, "method": {"name": "Boltzmann equation at a constant relaxation time, on r²SCAN's bands with spin–orbit coupling", "program": "The DFT code and BoltzTraP2 26.3.1", "known_error": "In our only tests with gaps over 1 eV in r²SCAN, on three oxides and TiCoSb, whose gaps reach 2.2 eV, it fell short of all 14 measured coefficients, typically by a third."}, "notes": ["BoltzTraP2 interpolated the bands from 490 k-points that symmetry leaves distinct, and misses further points near the edges by about 1 meV.", "Each mass is that of one parabolic band with as many electrons and the same conductivity or Seebeck coefficient.", "The values without an axis are for grains of all orientations side by side.", "While one sign of carrier conducts, the coefficient depends on how the relaxation time changes with energy, and not on its length. The second set of values has scattering in proportion to the density of states, which in doped crystals missed measurements by more, nearly always falling short, and sometimes had the wrong sign.", "Doping only moves the Fermi level in the static crystal's bands, which is crude at 10²¹ per cm³. Phonon drag and polarons are left out, and whether the crystal can be so doped or so heated isn't calculated.", "The remaining notes are on the crystal's structure and ground state.", "In a wide-gap oxide of Ti, V, Nb, Ta, Mo or W, the gap in r²SCAN is typically 0 to 15% below the measured edge of absorption, by our tests."], "caution": "Some of these results are doubtful; see the notes after them.", "structure": {"cell": {"a": 5.964, "c": 8.486}, "sites": [["Ba", "4d", 0, 0.5, 0.25], ["Y", "2a", 0, 0, 0], ["Nb", "2b", 0, 0, 0.5], ["O", "4e", 0, 0, 0.2643], ["O", "8h", 0.2375, 0.2917, 0]], "relaxed_in": "r²SCAN", "starting_structure": "a guess, made by putting other elements into another crystal's structure, and relaxing or resizing it with learned potentials"}, "values": {"net_doping_per_cm3": [1e+18, 1e+19, 1e+20, 1e+21], "seebeck_coefficient_microvolt_per_K": {"300 K": [-665, -467, -271, -94], "600 K": [-737, -538, -341, -149], "900 K": [-775, -577, -378, -183]}, "seebeck_coefficient_with_scattering_by_density_of_states_microvolt_per_K": {"300 K": [-632, -434, -241, -80], "600 K": [-713, -515, -318, -132], "900 K": [-754, -556, -358, -165]}, "seebeck_coefficient_by_axis_microvolt_per_K": {"a": {"300 K": [-676, -478, -282, -102], "600 K": [-748, -549, -351, -156], "900 K": [-783, -585, -387, -189]}, "c": {"300 K": [-654, -456, -258, -81], "600 K": [-723, -524, -327, -137], "900 K": [-762, -564, -366, -172]}}, "conductivity_over_relaxation_time_1e18_per_ohm_m_s": {"300 K": [0.034, 0.34, 3.3, 32], "600 K": [0.032, 0.32, 3.2, 31], "900 K": [0.03, 0.3, 3.0, 29]}, "conductivity_over_relaxation_time_by_axis_1e18_per_ohm_m_s": {"a": {"300 K": [0.026, 0.26, 2.6, 28], "600 K": [0.027, 0.27, 2.7, 28], "900 K": [0.027, 0.27, 2.7, 27]}, "c": {"300 K": [0.048, 0.48, 4.8, 40], "600 K": [0.041, 0.41, 4.1, 37], "900 K": [0.037, 0.37, 3.6, 34]}}, "fermi_level_above_the_conduction_band_bottom_eV": {"300 K": [-0.14, -0.08, -0.01, 0.09], "600 K": [-0.33, -0.21, -0.08, 0.07], "900 K": [-0.53, -0.35, -0.17, 0.04]}, "conductivity_mass_in_electron_masses": {"300 K": [0.84, 0.84, 0.84, 0.88], "600 K": [0.89, 0.89, 0.89, 0.92], "900 K": [0.93, 0.93, 0.94, 0.97]}, "seebeck_mass_in_electron_masses": {"300 K": [3.8, 3.8, 3.7, 3.3], "600 K": [3.3, 3.3, 3.3, 3.0], "900 K": [2.9, 2.9, 2.9, 2.8]}, "highest_power_factor_over_relaxation_time_1e10_W_per_m_K2_s": {"300 K": 33, "600 K": 68, "900 K": 97}, "doping_at_that_power_factor_per_cm3": {"300 K": 4e+20, "600 K": 8e+20, "900 K": 1e+21}, "seebeck_coefficient_at_that_power_factor_microvolt_per_K": {"300 K": -156, "600 K": -167, "900 K": -183}, "gap_of_these_bands_eV": 3.6}, "ground_state": {"method": "r²SCAN", "program": "dft", "energy_above_hull_meV_per_atom": 0, "magnetic_order": "none"}, "notes_on_the_results": {"notes": ["The bands have a gap of 3.60 eV, against a gap of 3.60 eV without spin–orbit coupling.", "Within 0.3 eV of their bottom, the conduction bands have minima at Γ (one valley), at Γ (one valley, 0.02 eV higher) and at Γ (one valley, 0.10 eV higher).", "The highest power factor is sought among the dopings of 10¹⁷ to 10²¹ per cm³ that give the coefficient the carriers' own sign, and leave the Fermi level within 0.5 eV of the gap. At 900 K it is still rising at one of those limits."]}, "run_times": {"this_property": ["r²SCAN+SOC single point with band energies, 3 runs (10 atoms, 4×4×4 k-mesh): from 8 s (bands at 39 k-points) to 43 s (bands at 259 k-points) on 16 vCPUs, summing to 70 s.", "BoltzTraP2, band interpolation and Boltzmann transport (10 atoms, 12 bands, 490 irreducible k-points): 8 s on 4 vCPUs (Intel Xeon).", "BoltzTraP2, band interpolation and search for valleys (10 atoms, 12 bands, 490 irreducible k-points): 4 s on 4 vCPUs (Intel Xeon).", "Together these used 19 vCPU-minutes."]}}